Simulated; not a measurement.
{"formula": "Ba7Zr(BO3)6", "space_group": "R-3", "property": "point defect", "of": {"defect": "Be on B's site"}, "method": {"name": "r²SCAN supercell at one k-point, searched from several starting structures in PBEsol, corrected for its size, and set against HSE06's band edges", "program": "VASP 6.6.1, with our DFT code for the band edges and the permittivity, and pydefect 0.10.1 for the correction", "known_error": "Twenty-four acceptors' levels were 0.26 eV from measured ones on average, and mostly too deep; formation energies were 0.5 eV off for Schottky and Frenkel pairs, nearly all in halides, and a like calculation of neutral oxygen vacancies was 0.8 eV off."}, "notes": ["Charges from +1 to −1 were calculated, in a supercell of 64 atoms whose images lie 10.0 Å apart. There, at one mean-value k-point, away from Γ, VASP relaxed eight defect structures with PBEsol, and then, with r²SCAN, the best at each charge that the defect held. A relaxation stops, often at its first step in the second functional, once it is predicted to gain under 4 meV more in the first or 8 meV in the second, and that gain is counted. One that runs out of steps may have up to 50 meV left. The size correction (after Kumagai and Oba) uses a static permittivity of 12.1 to 12.5 by axis.", "The remaining notes are on the crystal's structure and ground state.", "The gap in r²SCAN is typically 20 to 30% too narrow, by our tests."], "caution": "Some of these results are doubtful; see the notes after them.", "values": {"host_band_gap_eV": 5.74, "stable_charges": [1, 0, -1], "transition_levels": [{"charges": "+1/0", "above_valence_band_eV": 0.47, "below_conduction_band_eV": 5.27}, {"charges": "0/-1", "above_valence_band_eV": 1.33, "below_conduction_band_eV": 4.41}], "formation_energy_with_fermi_level_at_valence_band_top_eV": {"+1": 1.51, "0": 1.99, "-1": 3.32}, "formation_energy_with_fermi_level_in_mid_gap_eV": 0.45, "growth_for_these_energies": {"favours_the_defect": "most", "chemical_potentials_from_elements_at_0_K_eV": {"Be": -4.88, "B": -5.52}, "in_equilibrium_with": ["O₂ gas at 1000 K and 1 bar", "solid Ba₃(BO₃)₂ from our own calculations", "solid BaZrO₃ from the Materials Project", "solid Ba₂Be₂O(BO₃)₂ (structure by analogy)"]}, "unpaired_electrons": {"+1": 0, "0": 1, "-1": 0}, "capture_of_a_carrier": {"charge_before": 0, "captures": "electron", "zero_phonon_line_eV": 4.41, "relaxation_energy_eV": 1.35, "mean_phonon_energy_meV": 63, "huang_rhys_factor": 21.6, "classical_barrier_to_nonradiative_capture_eV": 1.73, "emission_peak_if_radiative_eV": 3.06, "emission_width_at_300_K_eV": 0.75}}, "structure": {"cell": {"a": 13.146, "c": 9.697}, "sites": [["Ba", "3a", 0, 0, 0], ["Ba", "18f", 0.0396, 0.4667, 0.309], ["Zr", "3b", 0, 0, 0.5], ["B", "18f", 0.0583, 0.1952, 0.248], ["O", "18f", -0.0032, 0.7459, 0.7961], ["O", "18f", 0.0382, 0.1495, 0.3839], ["O", "18f", 0.0443, 0.8656, 0.1677]], "relaxed_in": "r²SCAN", "starting_structure": "a guess, made by putting other elements into another crystal's structure, and relaxing or resizing it with learned potentials"}, "ground_state": {"method": "r²SCAN", "program": "our DFT code", "energy_above_hull_meV_per_atom": 0, "magnetic_order": "none"}, "notes_on_the_results": {"notes": ["Aligned by the mean electrostatic potential, HSE06's valence-band top lies 0.82 eV below r²SCAN's, and its conduction-band bottom 0.39 eV above r²SCAN's, whose gap is 4.53 eV with the supercell's settings. Unless it is said below, a deep level stays put while those edges move, so its depth changes by that edge's shift.", "At a charge of −1, it has 3 O at 1.52 to 1.58 Å, where B had 3 O at 1.37 to 1.42 Å. At a charge of 0, with one unpaired electron and 90% of the atoms' spin on two O, it has 3 O at 1.51 Å, where B had 3 O at 1.37 to 1.42 Å. At a charge of +1, it has 3 O at 1.43 to 1.54 Å, where B had 3 O at 1.37 to 1.42 Å, and lies 0.4 Å off the site, and two O have formed a bond of 1.56 Å.", "At a charge of 0 the defect can capture an electron from the conduction-band bottom, which frees 4.41 eV. The atoms then move, by 3.5 amu^½ Å in mass-weighted distance, and give 1.35 eV to phonons, so the emission peaks at 3.06 eV. Of that relaxation, 0.45 eV is the correction for the cell's size, mostly for the ions' polarisation beyond it. The motion and its forces are only those within the cell. By the forces that set off that motion, the phonons' mean energy is 63 meV, and so the Huang–Rhys factor is 22. That makes the band 0.68 eV wide at half its height in the cold, and 0.75 eV at 300 K. The two states' parabolas cross 1.7 eV up, which is the classical barrier to capture without light. Any error in HSE06's gap passes into these energies. Stiff modes rule the phonons' mean energy, so the Huang–Rhys factor is a lower bound. The electron is taken from its band's edge, though by this method it first traps itself in this crystal, by 1.09 eV, which would lower the zero-phonon line by as much. In our tests in GaN, this method's emission peaks were 0.15 to 0.9 eV too low.", "O₂ is taken as no richer than at 1000 K and 1 bar, and all else is at 0 K. With the Fermi level less than 2.42 eV below the conduction-band bottom its energy is below zero, so it would form until it had pushed the Fermi level back.", "The level (+1/0) lies inside r²SCAN's own valence band, and would leave the gap if it moved with that edge to HSE06's. By this method, the last hole at a charge of +1 is bound hardly more deeply, if at all, than one that traps itself in the perfect crystal, which gains 0.95 eV with its self-interaction avoided. So it may belong or pass to the host, and that charge may not be stable. This Be has no valence electron left to give once the defect's charge is −1, so at +1 the further holes are on the host's atoms. Only the nearest neighbours are listed, so longer bonds may be left out. HSE06 often makes so wide a gap too narrow, by a few tenths of an eV or, in the widest, by over 2 eV, so levels may lie further from one edge or both than is given, and one just inside the true gap may be missed. The edges' error also passes into the formation energies of charged states, and of those with a shallow or localised carrier."]}, "run_times": {"this_property": ["Our DFT code, r²SCAN single point (32 atoms, 3×3×3 k-mesh): 19 s on 4 vCPUs (Intel Xeon).", "Our DFT code, HSE06 single point with band energies (32 atoms, 3×3×3 k-mesh, bands at 1 k-point): 2.6 min on 16 vCPUs (AMD EPYC).", "Our DFT code, r²SCAN single point with band energies (32 atoms, 54 k-points, bands at 4 k-points): 10 s on 16 vCPUs (AMD EPYC).", "Our DFT code, r²SCAN DFPT Γ-point phonons, permittivity and Born charges with their ground state (32 atoms, 3×3×3 k-mesh, further k-points of its own for the field's response): 58 s on 16 vCPUs (AMD EPYC).", "pydefect, finite-size charge corrections, 9 runs: 2 to 4 s each on 4 vCPUs (AMD EPYC), summing to 27 s.", "Its runs, timed or not, include those on the perfect crystal, and any on an element, but not those behind its hull of competing phases."]}}